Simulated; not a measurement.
{"formula": "Pd2Zn", "space_group": "I4/mmm", "property": "optical response and colour of a metal", "method": {"name": "r²SCAN", "program": "dft", "known_error": "In our tests on 21 metals, its reflectance near 633 nm missed the measured one by 4 percentage points in the median, but by 19 to 28 in copper, TiN and AuAl₂, and in an earlier test by 38 in VN."}, "notes": ["The spectrum is that of independent particles, without local fields or spin–orbit coupling. The free electrons' damping isn't calculated, but taken as 0.1 eV. The transitions between bands are smeared by 0.1 eV, and their lifetimes, which would smooth peaks and dips, are left out.", "A reflectance is a flat surface's at normal incidence, and the colour is that of its mirror reflection in daylight. They and ε are means over polarisations. The film is free-standing and has that mean ε, and the sunlight is AM1.5G. The sphere is far smaller than the wavelength, and a value for a range is a mean over photon energy.", "The lowest plasmon is taken as the first energy at which ε₁ rises through zero with an ε₂ under 2, or under 5 if that zero is sharp."], "caution": "The crystal's structure or ground state is in some doubt; see the notes after the results.", "structure": {"cell": {"a": 2.894, "c": 10.207}, "sites": [["Pd", "4e", 0, 0, 0.3447], ["Zn", "2a", 0, 0, 0]], "relaxed_in": "r²SCAN", "starting_structure": "a calculated one from the Alexandria database"}, "values": {"unscreened_plasma_energy_of_free_electrons_eV": 6.79, "polarisation_of_plasmon_and_onset": "none, as they are those of the mean ε", "lowest_plasmon_eV": null, "interband_onset_eV": null, "reflectance_percent": {"450 nm": 52, "550 nm": 60, "633 nm": 63, "650 nm": 64}, "permittivity_at_633_nm": {"ε1": -8.3, "ε2": 16}, "interband_ε2": {"0.5 eV": 16, "0.75 eV": 13, "1 eV": 18, "1.25 eV": 21, "1.5 eV": 20, "2 eV": 14, "3 eV": 8.8, "5 eV": 5.4}, "plasmonic_quality_−ε1/ε2_at_633_nm": 0.54, "colour_CIELAB": {"L*": 82, "a*": 0, "b*": 7, "C*": 7}, "sunlight_absorbed_by_an_opaque_piece_percent": 34, "daylight_through_a_10_nm_film_percent": 30, "width_of_hyperbolic_range_eV": 0.0, "absorption_of_a_small_sphere_in_water_um2_per_um3": {"400 to 700 nm": 23, "700 to 1350 nm": 5.5}, "mean_interband_ε2_from_800_to_2500_nm": 17}, "ground_state": {"method": "r²SCAN", "program": "dft", "energy_above_hull_meV_per_atom": 13, "magnetic_order": "none"}, "notes_on_the_results": {"notes": ["The mean ε₁ first rises through zero at 6.77 eV, but with an ε₂ of 3.4 that is too damped to count as a plasmon. With such a loss a zero counts only if its width is under a fifth of its energy, and this one's width is 3.99 eV. The mean ε has no plasmon up to 24 eV.", "Up to 8 eV, the mean ε₂ of the transitions between bands has a local peak of 22 at 1.3 eV. It is already over 1 at 0.3 eV, the lowest energy that is looked at, so no onset is given.", "At 633 nm, depending on the polarisation, it reflects 66% across c and 58% along c, a contrast of 8 points.", "The absorption of a small sphere of it in water has no strong, clear peak between 0.5 and 5 eV, but rises to 77 μm² per μm³ by 5 eV. The sphere's plasmon needs ε₁ near −3.5 and a small ε₂.", "From 5.12 eV to 5.50 eV, ε₁ is negative for one polarisation and positive for another, and that is the widest of several such stretches. But to count as hyperbolic it has to be larger in size than ε₂ in both, and no such range is 0.05 eV wide. Within that stretch it comes nearest at 5.32 eV, where ε is 0.60 + 5.5i across c and −1.5 + 4.5i along c.", "The remaining notes are on the crystal's structure and ground state.", "The crystal lies 13 meV per atom above another structure of this formula, one from the Materials Project in space group Pnma."]}, "run_times": {"this_property": ["r²SCAN single point with independent-particle optics (3 atoms, 1,728 k-points, 49 bands, k·p interpolation between the k-points): 47 s on 4 vCPUs (AMD EPYC)."]}}